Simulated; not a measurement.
{"formula": "SrZn2Br6", "space_group": "C2/c", "property": "band gap", "method": {"name": "HSE06, without phonons or spin–orbit coupling, but for the values that name the coupling", "program": "dft"}, "notes": ["Coordinates of k are in the reciprocal axes of the conventional cell."], "values": {"band_gap_eV": 4.71, "gap_type": "direct", "valence_top_at": "Γ", "conduction_bottom_at": "Γ", "least_direct_gap_eV": 4.71, "band_gap_with_spin_orbit_eV": 4.62}, "structure": {"cell": {"a": 13.556, "b": 12.402, "c": 6.963, "beta": 102.84}, "sites": [["Sr", "4e", 0, 0.1258, 0.25], ["Zn", "8f", 0.1918, 0.4269, 0.2776], ["Br", "8f", 0.1228, 0.0762, 0.6623], ["Br", "8f", 0.1299, 0.2743, 0.0819], ["Br", "8f", 0.1385, 0.4118, 0.5857]], "relaxed_in": "r²SCAN+rVV10", "starting_structure": "a calculated one from the Alexandria database"}, "ground_state": {"method": "r²SCAN+rVV10", "program": "dft", "energy_above_hull_meV_per_atom": 47, "band_gap_eV": 3.96, "magnetic_order": "none"}, "notes_on_the_results": {"notes": ["The valence bands are as high at the zone-boundary point k = (1, 0, 0), to within 0.01 eV.", "The gap with spin–orbit coupling is HSE06's, less the 0.09 eV that the coupling takes from the gap in r²SCAN on this structure."], "on_the_method": {"known_error": "In our tests on ten ionic halides to which it gave 4 to 6 eV, HSE06 was 1.1 to 2.6 eV narrower than the measured band gap."}}, "run_times": {"this_property": ["HSE06 single point with band energies (18 atoms, 12 k-points, bands at 4 k-points): 23 s on 16 vCPUs (Intel Xeon).", "r²SCAN single point (18 atoms, 24 k-points): 17 s on 4 vCPUs (Intel Xeon).", "r²SCAN single point (18 atoms, 75 k-points): 14 s on 16 vCPUs (Intel Xeon).", "r²SCAN single point with band energies, 2 runs (18 atoms, 24 k-points): 14 s (bands at 34 k-points) and 25 s (bands at 58 k-points) on 16 vCPUs (Intel Xeon).", "r²SCAN+SOC single point with band energies (18 atoms, 24 k-points, with a search for the band edges over many further k-points): 31 s on 16 vCPUs (Intel Xeon).", "Together these used 30 vCPU-minutes.", "Of these, the runs added for a study of the band edges with spin–orbit coupling (methods run: r²SCAN, r²SCAN+SOC) used 24 vCPU-minutes.", "A calculation may also rest on runs that weren't added for it."]}}